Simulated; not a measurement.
{"material": "amorphous SiO₂/largely crystalline HfO₂ with an oxide layer of 50% Dy and 50% Sn", "family": "dipole layers between amorphous silica and largely crystalline hafnia", "design": {"dopant": "Sn", "codopant": "Dy", "share": 50}, "added_cations_1e14_per_cm2": {"Dy": 3.63, "Sn": 3.63}, "method": "Learned potentials made this structure. NEP89 quenched the two films, and PET-MAD relaxed them, and then, with every mass set to 25 u, melted the middle of the stack at 5000 K, held it at 3200 K for 4.5 ps, cooled it to 1400 K in 9 ps and then to 100 K, and relaxed it. r²SCAN in our DFT code at 500 eV (PAW, Γ point, dipole correction) then relaxed it for up to 12 steps, towards 0.12 eV/Å. Atoms tagged 0 stayed where the potentials put them, and those tagged 2 moved as one body. The undoped stacks' and crystalline oxides' values were calculated beforehand in our DFT code, with the same PAW files. A threshold shift is the vacuum step of a blank, which is the same stack with a layer of HfO₂, less this stack's. The learned potential is poor for open 4f shells, so it melted Y in place of Dy, and only the DFT relaxation tells the two apart. There Dy is trivalent, with its 4f electrons held in the core, so their levels are left out of the gap.", "check_against_measurements": "This method missed its check: for six elements, differences between mean shifts were 0.32 V off, where 0.25 was allowed and predicting no change gives 0.44. That supports a large change's direction, and not its size. The other quantities are unchecked. Measured with Dy alone, in other stacks: about −0.25 V from a 1 nm cap, of which an unknown share reached the interface (Van Elshocht et al., Journal of Vacuum Science and Technology B 27, 209, 2009). No measured shift was compared for Sn.", "limits": "There is no silicon channel, gate metal or fixed charge, and the layer was put at the interface by hand. The potentials have no explicit long-range electrostatics. PET-MAD's energies favour large dipoles more than r²SCAN's do, so it probably exaggerates differences between layers. The slab's free faces can set its gap. The melt's height is fixed by an assumed volume for each oxide, which the added thickness mostly repeats.", "note": "This is one small glass. Its step scatters from glass to glass by 0.6 to 1.2 V, depending on the layer, so only the mean of many is a prediction. A state's shares are as our DFT code divides it among the atoms, and another division would give other shares.", "caution": "Some of these results are doubtful; see the notes after them.", "zero_of_the_shifts": "The blank only adds HfO₂ to HfO₂, which should shift nothing, yet its vacuum step lies 0.26 ± 0.05 V from that of the stack with no layer, for an unknown cause. So the zero of these shifts is unsure by about that much, and those from the blank were mostly more negative than the measured ones. This layer's mean shift is negative from the blank and positive from the stack with no layer, so the calculation doesn't show which way it moves a threshold.", "threshold_shift_of_all_cells_V": {"mean": -0.231, "standard_error": 0.069, "cells": 121, "mean_from_the_stack_with_no_layer": 0.03}, "r2SCAN": {"vacuum_step_hafnia_less_silica_eV": -1.121, "slab_gap_eV": 2.857, "highest_filled_state_shares": {"Si": 0.0, "O": 0.96, "Hf": 0.04, "Sn": 0.0, "Dy": 0.0}, "lowest_empty_state_shares": {"Si": 0.02, "O": 0.59, "Hf": 0.03, "Sn": 0.34, "Dy": 0.01}, "threshold_shift_V": -0.387, "largest_force_left_eV_per_angstrom": 0.105, "dopants": {"Dy": {"effective_coordination_number": 5.46, "oxygen_bond_angstrom": 2.264, "share_of_its_oxygens_on_Si": 0.18, "share_of_its_oxygens_on_Hf": 0.76}, "Sn": {"effective_coordination_number": 5.36, "oxygen_bond_angstrom": 2.036, "share_of_its_oxygens_on_Si": 0.14, "share_of_its_oxygens_on_Hf": 0.81}}, "Si_O_Si_bridges": 44, "oxygens_on_one_Si": 8, "O_O_bonds": 0}, "structure_from_the_learned_potentials": {"cell_angstrom": [10.5, 10.5, 29.0], "elements": "Si O O O O O O Si O Si O O Si O Si Si O O O O O O O Si O Si Si Si O Si O O Si O Si O O O Si Si O O O O O O Si Si O O O O O O Si Si O O O O O Si Si O O O O Si O Si O Si O Hf Hf O Hf Hf Hf O O Hf Hf O O Hf Hf O Hf O O O O O O O Hf O Hf Hf O O O Hf O O O O O O Hf O O Hf O O O Hf O O O Hf O O O Hf O Hf O O O O O O O Hf Hf O Hf Hf O O O O O Sn O O Dy Sn O Sn O Dy Sn O O O Dy O Dy O O O O O", "tags": "0001010101010001011001101010100111000001011010011110001100101100101111101222212122212212112121222111122122112211111112222221122111212121122121111111111111111111111111", "positions_angstrom": [[4.192, 7.309, 6.339], [10.113, 2.678, 7.015], [5.676, 0.878, 5.217], [4.419, 4.396, 12.231], [7.445, 2.252, 6.722], [5.77, 6.84, 12.606], [2.158, 2.069, 6.493], [5.805, 8.339, 12.027], [2.629, 6.923, 6.111], [3.693, 10.496, 12.779], [1.363, 6.406, 8.44], [2.574, 5.245, 10.58], [7.486, 5.762, 8.673], [6.693, 7.176, 8.56], [5.198, 10.013, 6.036], [8.276, 0.326, 9.822], [8.448, 8.192, 6.472], [7.638, 5.11, 10.16], [9.028, 3.115, 11.275], [10.499, 6.681, 6.072], [5.989, 3.708, 5.349], [0.545, 3.662, 12.964], [1.183, 7.48, 10.84], [3.377, 1.341, 7.289], [2.668, 9.646, 11.762], [1.363, 6.176, 6.812], [0.438, 8.29, 14.734], [5.959, 2.256, 6.099], [9.133, 0.098, 11.209], [1.162, 3.162, 7.175], [6.44, 9.789, 7.057], [1.156, 2.309, 10.881], [1.275, 6.03, 10.042], [7.449, 4.33, 12.871], [8.837, 1.728, 7.32], [5.156, 6.067, 5.979], [8.263, 9.516, 8.875], [6.666, 4.734, 7.719], [5.213, 7.354, 9.177], [0.121, 3.51, 11.378], [4.788, 8.552, 5.433], [7.427, 1.041, 13.2], [4.853, 5.991, 10.004], [4.737, 2.256, 7.199], [6.858, 0.443, 10.618], [1.644, 3.34, 8.731], [6.424, 5.077, 6.125], [7.668, 0.0, 12.0], [1.446, 8.122, 13.483], [4.946, 9.472, 12.887], [2.41, 9.937, 18.173], [8.926, 6.031, 7.99], [8.643, 1.626, 8.927], [3.774, 10.405, 6.705], [4.715, 2.87, 11.524], [7.592, 3.931, 11.284], [4.245, 7.67, 7.936], [7.83, 5.786, 5.624], [5.317, 8.422, 10.426], [1.404, 4.589, 6.488], [2.946, 0.19, 14.181], [2.133, 8.114, 12.016], [8.938, 6.659, 6.479], [8.978, 0.225, 6.707], [3.343, 7.018, 12.168], [2.813, 1.052, 8.786], [0.149, 4.946, 10.565], [2.336, 2.313, 9.744], [4.276, 1.504, 12.327], [3.934, 5.727, 11.327], [6.265, 2.993, 11.063], [8.029, 9.513, 7.265], [5.992, 9.954, 18.26], [9.525, 1.718, 23.356], [4.277, 9.551, 22.255], [0.778, 8.112, 23.78], [6.026, 1.716, 23.357], [9.489, 5.998, 19.667], [9.525, 6.967, 23.355], [4.257, 1.927, 19.492], [2.527, 8.434, 21.963], [7.775, 9.554, 22.259], [2.527, 6.964, 23.352], [7.792, 7.066, 19.805], [0.773, 5.671, 23.722], [0.776, 4.3, 22.254], [0.793, 8.596, 18.397], [7.771, 5.674, 23.729], [0.79, 3.301, 18.366], [0.796, 1.878, 19.924], [7.777, 2.866, 23.783], [9.642, 9.159, 14.414], [6.026, 3.186, 21.967], [0.612, 1.198, 15.456], [7.777, 8.115, 23.783], [4.276, 8.112, 23.781], [7.775, 4.304, 22.257], [0.75, 7.09, 19.771], [2.68, 0.321, 16.169], [5.943, 0.852, 19.69], [4.218, 9.893, 20.089], [2.526, 3.184, 21.962], [4.274, 2.863, 23.781], [2.558, 0.841, 19.644], [7.771, 0.425, 23.731], [9.514, 0.465, 21.772], [0.91, 4.176, 16.249], [5.984, 7.427, 18.087], [0.779, 2.862, 23.78], [2.522, 0.46, 21.77], [2.608, 5.936, 19.686], [7.857, 4.57, 20.16], [0.7, 4.549, 20.032], [9.2, 5.755, 16.191], [9.081, 3.888, 15.073], [0.706, 9.782, 20.1], [1.019, 9.064, 16.1], [0.777, 9.55, 22.255], [9.525, 8.439, 21.967], [6.021, 0.464, 21.771], [0.773, 0.422, 23.724], [4.276, 4.302, 22.254], [2.523, 5.71, 21.77], [9.303, 4.736, 17.994], [4.22, 7.181, 19.808], [6.026, 6.964, 23.356], [6.02, 5.713, 21.769], [5.965, 5.946, 19.621], [7.757, 1.834, 20.023], [7.907, 9.779, 20.019], [4.277, 0.421, 23.727], [6.239, 4.584, 18.135], [6.027, 8.437, 21.968], [4.282, 4.702, 20.138], [9.514, 5.714, 21.77], [7.662, 8.572, 18.342], [9.539, 0.746, 19.695], [9.526, 3.188, 21.967], [2.526, 1.715, 23.354], [9.408, 10.375, 15.978], [4.276, 5.67, 23.726], [7.734, 9.366, 16.45], [9.742, 10.006, 18.011], [4.184, 1.568, 16.219], [2.159, 1.949, 17.775], [0.343, 3.003, 14.79], [2.503, 4.668, 18.11], [7.307, 8.951, 12.276], [4.444, 3.358, 17.429], [4.278, 8.63, 18.326], [5.99, 3.302, 15.063], [7.612, 2.739, 14.221], [7.502, 6.158, 15.557], [5.824, 5.43, 14.341], [7.77, 3.287, 18.557], [8.174, 1.367, 15.62], [4.131, 5.162, 15.763], [2.505, 7.356, 17.928], [2.313, 5.925, 16.252], [9.497, 2.228, 18.148], [6.063, 0.415, 16.223], [3.754, 2.87, 10.247], [9.5, 7.33, 17.805], [0.236, 6.732, 15.248], [4.187, 9.398, 16.428], [6.374, 1.968, 17.848]]}, "structure_after_r2SCAN": {"cell_angstrom": [10.5, 10.5, 29.0], "elements": "Si O O O O O O Si O Si O O Si O Si Si O O O O O O O Si O Si Si Si O Si O O Si O Si O O O Si Si O O O O O O Si Si O O O O O O Si Si O O O O O Si Si O O O O Si O Si O Si O Hf Hf O Hf Hf Hf O O Hf Hf O O Hf Hf O Hf O O O O O O O Hf O Hf Hf O O O Hf O O O O O O Hf O O Hf O O O Hf O O O Hf O O O Hf O Hf O O O O O O O Hf Hf O Hf Hf O O O O O Sn O O Dy Sn O Sn O Dy Sn O O O Dy O Dy O O O O O", "tags": "0001010101010001011001101010100111000001011010011110001100101100101111101222212122212212112121222111122122112211111112222221122111212121122121111111111111111111111111", "positions_angstrom": [[4.192, 7.309, 6.339], [10.113, 2.678, 7.015], [5.676, 0.878, 5.217], [4.422, 4.395, 12.155], [7.445, 2.252, 6.722], [5.826, 6.899, 12.554], [2.158, 2.069, 6.493], [5.786, 8.384, 11.99], [2.629, 6.923, 6.111], [3.66, 10.528, 12.61], [1.363, 6.406, 8.44], [2.514, 5.212, 10.565], [7.486, 5.762, 8.673], [6.693, 7.176, 8.56], [5.198, 10.013, 6.036], [8.234, 0.338, 9.807], [8.448, 8.192, 6.472], [7.656, 5.146, 10.157], [9.021, 3.127, 11.298], [10.499, 6.681, 6.072], [5.989, 3.708, 5.349], [0.625, 3.79, 12.844], [1.163, 7.472, 10.801], [3.377, 1.341, 7.289], [2.698, 9.67, 11.543], [1.363, 6.176, 6.812], [0.538, 8.392, 14.528], [5.959, 2.256, 6.099], [9.03, 0.208, 11.247], [1.162, 3.162, 7.175], [6.44, 9.789, 7.057], [1.138, 2.295, 10.851], [1.236, 6.022, 10.015], [7.395, 4.389, 12.8], [8.837, 1.728, 7.32], [5.156, 6.067, 5.979], [8.263, 9.516, 8.875], [6.666, 4.734, 7.719], [5.213, 7.354, 9.177], [0.119, 3.529, 11.309], [4.788, 8.552, 5.433], [7.147, 1.128, 13.158], [4.835, 5.968, 9.945], [4.737, 2.256, 7.199], [6.777, 0.457, 10.545], [1.644, 3.34, 8.731], [6.424, 5.077, 6.125], [7.538, 0.099, 11.982], [1.632, 8.192, 13.384], [4.882, 9.484, 12.829], [2.556, 10.042, 17.932], [8.926, 6.031, 7.99], [8.643, 1.626, 8.927], [3.774, 10.405, 6.705], [4.726, 2.893, 11.428], [7.589, 3.952, 11.239], [4.245, 7.67, 7.936], [7.83, 5.786, 5.624], [5.312, 8.438, 10.394], [1.404, 4.589, 6.488], [2.842, 0.272, 13.951], [2.198, 8.143, 11.87], [8.938, 6.659, 6.479], [8.978, 0.225, 6.707], [3.398, 7.04, 12.02], [2.813, 1.052, 8.786], [0.091, 4.94, 10.464], [2.336, 2.311, 9.729], [4.289, 1.511, 12.182], [3.899, 5.689, 11.243], [6.281, 3.016, 10.973], [8.029, 9.513, 7.265], [6.094, 10.086, 17.977], [9.642, 1.929, 23.075], [4.394, 9.762, 21.974], [0.895, 8.323, 23.498], [6.143, 1.927, 23.075], [9.606, 6.169, 19.405], [9.642, 7.178, 23.074], [4.372, 2.089, 19.148], [2.644, 8.646, 21.681], [7.892, 9.765, 21.977], [2.643, 7.175, 23.071], [7.902, 7.236, 19.534], [0.889, 5.883, 23.44], [0.893, 4.512, 21.972], [0.898, 8.741, 18.158], [7.888, 5.885, 23.447], [0.92, 3.45, 18.114], [0.926, 2.058, 19.657], [7.894, 3.077, 23.501], [9.762, 9.264, 14.138], [6.143, 3.398, 21.686], [0.686, 1.295, 15.259], [7.894, 8.327, 23.502], [4.392, 8.324, 23.5], [7.891, 4.515, 21.975], [0.865, 7.267, 19.534], [2.755, 0.462, 15.944], [6.055, 1.016, 19.394], [4.35, 10.081, 19.817], [2.643, 3.395, 21.68], [4.391, 3.074, 23.5], [2.687, 1.005, 19.364], [7.888, 0.636, 23.45], [9.631, 0.676, 21.49], [0.986, 4.298, 16.015], [6.092, 7.573, 17.815], [0.895, 3.074, 23.499], [2.638, 0.671, 21.489], [2.719, 6.082, 19.401], [7.963, 4.749, 19.877], [0.827, 4.734, 19.759], [9.307, 5.892, 15.982], [9.119, 4.02, 14.896], [0.822, 9.975, 19.823], [1.064, 9.181, 15.9], [0.893, 9.762, 21.973], [9.641, 8.65, 21.686], [6.138, 0.675, 21.49], [0.889, 0.633, 23.442], [4.393, 4.513, 21.972], [2.639, 5.921, 21.488], [9.439, 4.87, 17.761], [4.32, 7.354, 19.519], [6.143, 7.175, 23.074], [6.137, 5.924, 21.488], [6.075, 6.103, 19.341], [7.865, 2.014, 19.752], [8.008, 9.97, 19.74], [4.393, 0.632, 23.445], [6.362, 4.722, 17.864], [6.144, 8.648, 21.686], [4.401, 4.891, 19.864], [9.63, 5.925, 21.489], [7.769, 8.726, 18.091], [9.656, 0.922, 19.421], [9.642, 3.4, 21.686], [2.643, 1.926, 23.072], [9.534, 10.451, 15.737], [4.392, 5.882, 23.444], [7.847, 9.464, 16.177], [9.831, 10.138, 17.768], [4.29, 1.649, 15.881], [2.232, 2.037, 17.471], [0.355, 3.09, 14.633], [2.626, 4.783, 17.839], [7.258, 9.042, 12.278], [4.634, 3.492, 17.022], [4.386, 8.776, 18.046], [6.091, 3.48, 15.085], [7.622, 2.846, 14.127], [7.618, 6.361, 15.413], [5.949, 5.599, 14.28], [7.884, 3.434, 18.288], [8.335, 1.469, 15.384], [4.225, 5.299, 15.562], [2.586, 7.472, 17.654], [2.385, 6.039, 16.007], [9.618, 2.381, 17.875], [6.16, 0.479, 15.924], [3.755, 2.918, 10.163], [9.624, 7.47, 17.566], [0.315, 6.843, 15.027], [4.286, 9.511, 16.146], [6.517, 2.082, 17.545]]}, "notes_on_the_results": {"known_limit": "Where our DFT code holds a lanthanide's 4f shell in the core, it uses pslibrary's PAW files with an added f projector. That projector was set by agreement with VASP, so a repeat in VASP isn't wholly independent. "}, "run_times": ["melt and quench of 2 cells with the learned potential PET-MAD, 64 runs (166 atoms): 2,540 to 7,335 s each on 4 vCPUs (AMD EPYC, Intel Xeon).", "r²SCAN relaxation in our DFT code, 127 runs (166 atoms): 110 to 2,167 s each on 16 vCPUs (AMD EPYC, Intel Xeon).", "HSE06 single point in our DFT code, 3 runs (166 atoms): 571 to 743 s each on 16 vCPUs (AMD EPYC)."]}